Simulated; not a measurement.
{"fragment": "O3", "formula": "O3", "face": "Ru(10-15)", "about": "Part of a network of reactions for the thermal atomic layer deposition of Ru on itself. The slab was cut from the crystal at rev-vdW-DF2's lattice (a = 2.711, c = 4.276 Å), and is 7.2 Å thick, with its lowest 50% of atoms held. It has narrow (0001) terraces, between steps of both close-packed sorts. In rev-vdW-DF2's tests of this slab with Cl, CO and an adatom, a finer k-mesh than the energies' moved an energy of adsorption by up to 0.01 eV (0.6%), a wider cell (where the site was the same) by 0.01 eV (0.6%), and more held layers by 0.13 eV (7.0%), where the percentages are of those energies' mean size.", "method": "Plane-wave PAW DFT. rev-vdW-DF2 made the structures and vibrations, from starts that learned potentials proposed, and r²SCAN+rVV10, optB88-vdW and RPBE are single points on those structures. optB88-vdW is close kin to rev-vdW-DF2, so their agreement shows little, and RPBE has no dispersion, so it binds large fragments too weakly. A star marks what is adsorbed. Each fragment is alone in its cell on a clean face, where a film that grows is crowded and rough. Energies are electronic, with no zero-point energy unless they say so. The slab is Ru80, with its lowest 40 atoms held, in a cell of 1.35 nm² by 22.5 Å, with a dipole correction. Its k-mesh is 2×2 shifted for structures and 3×3 for energies, which are extrapolated from a Gaussian smearing of 0.2 eV. Each energy had a search for lower electronic states. rev-vdW-DF2's also tested for a magnet, and the other methods have spin only where it found one. Free molecules and solids were relaxed in rev-vdW-DF2 too, in cells and meshes of their own, and each method has one cutoff for them and the slab. Atoms count as bonded within 1.22 times the sum of their covalent radii plus 0.1 Å, and hollows of different stacking aren't told apart. Wavenumbers are with the slab held still, so by the reduced mass the stretch of a bond to one of its atoms is too low, by up to about half where that atom is much the lighter.", "search": "The learned potential PET-MAD relaxed 48 starts, which were made by bringing the free molecule down onto the face, and as that could put its centre on the slab, 48 more that were docked. It then tried 32 changes to the lowest. Another learned potential relaxed 48 more starts. DFT relaxed 2 of the proposed structures.", "known_errors": ["Against 9 binding energies of H, O and small molecules on Ru, Rh and Ir, derived from measurements, the mean absolute error was 0.33 eV (29% of the mean size) in rev-vdW-DF2, 0.49 (43%) in r²SCAN+rVV10, 0.33 (29%) in optB88-vdW and 0.29 (25%) in RPBE. In rev-vdW-DF2, all of them were too strong. RPBE's error is mostly that of NH₃ and two alkanes, which it binds too weakly or not at all. In rev-vdW-DF2, 7 differences between them of over 0.2 eV (0.61 on average) were 25% off, and 100% had the right sign. So rev-vdW-DF2 missed our pass mark (0.2 eV and 25%, with differences under 50% off and 85% right in sign). Trends between faces are barely tested. No measured case had a halogen, a precursor or a large ligand, or was on Mo or a compound.", "A random 75 early fragments were searched again, about three times as hard and from another seed. In rev-vdW-DF2 that found a state over 0.1 eV lower (3% of a mean formation energy) in 6 of them, by at most 0.8 eV. The larger ones among them had had about 50 to 65 starts on PET-MAD, where later ones have 112."], "first_starts_that_became_something_else_on_PET-MAD": {"O2* + O*": 32, "3 O*": 15}, "adsorption_energy_eV": {"reaction": "O3(g) → O3*", "rev-vdW-DF2": -4.0, "r²SCAN+rVV10": -4.37, "optB88-vdW": -4.08, "RPBE": -3.33, "range": "1.04 eV, 26% of their mean size (0.37 eV without RPBE)", "signs": "agree"}, "formation_energy_eV": {"reaction": "3 H2O(g) → O3* + 3 H2(g)", "rev-vdW-DF2": 4.58, "r²SCAN+rVV10": 4.88, "optB88-vdW": 4.44, "RPBE": 5.23, "range": "0.79 eV, 17% of their mean size (0.44 eV without RPBE)", "signs": "agree"}, "desorption": {"about": "Whole, by detailed balance with an ideal gas, assuming that every collision sticks with no barrier, on 15 sites a nm². It may react sooner. The adsorbate's atoms vibrate harmonically on a rigid slab, with imaginary modes and those under 50 cm⁻¹ raised to that, which understates the entropy of what is loosely bound.", "°C": [200, 300, 400], "rev-vdW-DF2_zero_point_change_on_adsorbing_eV": -0.01, "free_energy_of_adsorption_at_10_Pa_eV": {"rev-vdW-DF2": [-2.84, -2.6, -2.37], "r²SCAN+rVV10": [-3.21, -2.97, -2.74], "optB88-vdW": [-2.91, -2.68, -2.45], "RPBE": [-2.17, -1.93, -1.7]}, "log10_rate_constant_per_s": {"rev-vdW-DF2": [-26.2, -18.9, -13.8], "r²SCAN+rVV10": [-30.1, -22.1, -16.5], "optB88-vdW": [-27.0, -19.5, -14.3], "RPBE": [-19.0, -13.0, -8.7], "range": [11.1, 9.1, 7.8], "range_without_RPBE": [3.9, 3.2, 2.7]}}, "in_rev-vdW-DF2": {"bonded": "O to 1 Ru (×2)", "bonds_to_the_slab_Å": {"O1–Ru(s)": [1.91], "O3–Ru(s)": [1.91]}, "own_bonds_Å": {"O1–O2": 1.42, "O2–O3": 1.42}, "bader_charge_e": -0.83, "bader_charges_e": {"O1": -0.43, "O2": 0.03, "O3": -0.43}, "work_function_eV": {"clean": 4.87, "with_it": 5.26}, "d_band_centre_of_the_bonded_atoms_when_clean_eV": -1.32, "largest_move_of_a_slab_atom_Å": 0.06, "wavenumbers_cm-1": "38 94 124 170 240 406 465 536 772", "structure_Å": "O1 0.00 0.00 1.77; O2 -0.03 -1.20 2.52; O3 0.25 -2.37 1.77; Ru(s) 0.37 0.21 -0.09; Ru(s) 0.66 -2.50 -0.09"}, "doubts": ["Some of these results are doubtful; see the notes after them."], "notes_on_the_results": {"doubts": ["In DFT 1 of its 2 starts didn't stay whole, and the lowest of those became O2* + O*, so this minimum may be a high and short-lived one, whose energy is no guide to how strongly the face binds it."]}, "run_times": ["a search for a fragment's poses with the learned potential PET-MAD (83 atoms): 465 s on 16 vCPUs (AMD EPYC).", "relaxations with a learned potential, and not DFT (83 atoms): 14 s on one shared H100.", "rev-vdW-DF2 relaxation of a slab, 3 runs (80 to 83 atoms): 45 to 555 s each on 16 vCPUs (AMD EPYC, Intel Xeon).", "rev-vdW-DF2 single point on a slab, with a search for lower electronic states, 3 runs (80 to 83 atoms): 29 to 2,349 s each on 16 vCPUs (AMD EPYC, Intel Xeon).", "r²SCAN+rVV10 single point on a slab, with a search for lower electronic states, 2 runs (80 to 83 atoms): 156 to 225 s each on 16 vCPUs (AMD EPYC, Intel Xeon).", "optB88-vdW single point on a slab, with a search for lower electronic states, 2 runs (80 to 83 atoms): 48 to 54 s each on 16 vCPUs (AMD EPYC).", "RPBE single point on a slab, with a search for lower electronic states, 2 runs (80 to 83 atoms): 37 to 58 s each on 16 vCPUs (AMD EPYC, Intel Xeon).", "rev-vdW-DF2 force constants of an adsorbate by finite differences in the DFT code (83 atoms): 387 s on 16 vCPUs (AMD EPYC)."]}